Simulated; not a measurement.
{"formula": "TlCaTiBr6", "space_group": "C2/c", "property": "effective masses", "method": {"name": "r²SCAN+U+rVV10 without spin–orbit coupling or phonons, as the bare bands' conductivity masses, averaged over each edge's carriers at 300 K", "program": "The DFT code and BoltzTraP2 26.3.1"}, "notes": ["A carrier's mass is the harmonic mean over directions.", "The distance to the next band is the least at one k-point, among the states within 0.1 eV of the edge.", "A density-of-states mass is that of one band with both spins which would hold as many carriers.", "Spin–orbit coupling on its heavy atoms can change the masses markedly.", "The moments are held in their order, which a real crystal may have lost at 300 K. Another order, even of nearly the same energy, can halve or double a heavy mass.", "These masses can depend strongly on the U, and with the same U two codes differed by a quarter in one of our tests. Real carriers in such a crystal may hop as small polarons, which are left out.", "Coordinates of k are in the reciprocal axes of the conventional cell.", "The remaining notes are on the crystal's structure and ground state.", "In our tests on five chlorides and bromides, the gap in r²SCAN with a U was up to 1.5 eV too narrow.", "r²SCAN+U+rVV10 can choose the wrong magnetic order, or give one to a crystal that really has none.", "A U can give moments to a compound with one d electron that really has none, as it does the metal SrVO₃, and VO₂, whose ions really pair.", "With a U, an order of the d orbitals can distort a crystal far more than it really does."], "caution": "Some of these results are doubtful; see the notes after them.", "values": {"electron_mass_mₑ": 5.4, "electron_masses_by_direction_mₑ": {"at 5° from [101]": 3.9, "at 29° from [10−1]": 6.1, "along b": 7.6}, "electron_density_of_states_mass_mₑ": 2.5, "effective_density_of_conduction_states_at_300_K_per_cm3": 1e+20, "conduction_bottom_at": "zone-boundary point k = (0, 1, 0)", "distance_to_the_next_conduction_band_of_its_spin_eV": 0.0, "distance_to_the_conduction_bottom_of_the_other_spin_eV": 0.65, "hole_mass_mₑ": 4.7, "hole_masses_by_direction_mₑ": {"at 13° from [10−1]": 2.4, "at 21° from [101]": 7.6, "along b": 10}, "hole_density_of_states_mass_mₑ": 4.0, "effective_density_of_valence_states_at_300_K_per_cm3": 2e+20, "valence_top_at": "zone-boundary point k = (0.5, 0.5, 0)", "distance_to_the_next_valence_band_of_its_spin_eV": 0.0, "distance_to_the_valence_top_of_the_other_spin_eV": 0.43}, "structure": {"cell": {"a": 7.184, "b": 12.33, "c": 13.624, "beta": 90.44}, "sites": [["Tl", "4a", 0, 0, 0], ["Ca", "4e", 0, 0.3326, 0.25], ["Ti", "4e", 0, 0.6683, 0.25], ["Br", "8f", 0.1294, 0.4857, 0.8633], ["Br", "8f", 0.1657, 0.1935, 0.8638], ["Br", "8f", 0.2064, 0.1774, 0.363]], "relaxed_in": "r²SCAN+U+rVV10 (U = 1.4 eV on Ti)", "starting_structure": "a calculated one from the Alexandria database"}, "ground_state": {"method": "r²SCAN+U+rVV10", "program": "dft", "energy_above_hull_meV_per_atom": 40, "magnetic_order": "ferromagnetic", "kind_of_order_is_decided_in_this_method": false}, "notes_on_the_results": {"notes": ["HSE06 puts the conduction bottom at zone-boundary point k = (0.5, 0.5, 0), so the electrons' masses may differ from these.", "The remaining notes are on the crystal's structure and ground state.", "The crystal's relaxation began in space group P-31c with 18 atoms in the primitive cell, and didn't keep that symmetry.", "The magnetic order is undecided, since the lowest states are too close to rank with confidence. The spins lie 7.1 Å or more apart and hardly couple, so they would be paramagnetic at all but the lowest temperatures.", "The gap depends on the order: in r²SCAN+U+rVV10 and on the same k-points, another state, with opposed spins and no net moment, has a gap that is 0.11 eV wider."], "on_the_method": {"known_error": "We have no test on magnets or on bands as narrow as its electrons' and holes', whose masses depend strongly on the functional and the U, and whose real carriers often hop as small polarons."}}, "run_times": {"this_property": ["r²SCAN+U+rVV10 single point with band energies, 6 runs (18 atoms, 75 k-points, spin-polarised): from 27 s (bands at 5 k-points) to 3.0 min (bands at 320 k-points) on 16 vCPUs (Intel Xeon), summing to 8.7 min.", "BoltzTraP2, band interpolation and Boltzmann transport (18 atoms, 8 bands, 327 irreducible k-points): 17 s on 4 vCPUs (AMD EPYC).", "Together these used 2.3 vCPU-hours."]}}